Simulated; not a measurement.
{"formula": "Zr5AgBi3", "space_group": "P6_3/mcm", "property": "optical response and colour of a metal", "method": {"name": "r²SCAN", "program": "dft", "known_error": "In our tests on 21 metals, its reflectance near 633 nm missed the measured one by 4 percentage points in the median, but by 19 to 28 in copper, TiN and AuAl₂, and in an earlier test by 38 in VN."}, "notes": ["The spectrum is that of independent particles, without local fields or spin–orbit coupling. The free electrons' damping isn't calculated, but taken as 0.1 eV. The transitions between bands are smeared by 0.1 eV, and their lifetimes, which would smooth peaks and dips, are left out.", "A reflectance is a flat surface's at normal incidence, and the colour is that of its mirror reflection in daylight. They and ε are means over polarisations. The film is free-standing and has that mean ε, and the sunlight is AM1.5G. The sphere is far smaller than the wavelength, and a value for a range is a mean over photon energy.", "The lowest plasmon is taken as the first energy at which ε₁ rises through zero with an ε₂ under 2, or under 5 if that zero is sharp. The strongest peak of energy loss can lie far higher. Over 8 eV ε₁ often grazes zero, so the plasmon can be many eV wide, and another zero could have counted. Its energy hasn't been tested against measurement."], "values": {"unscreened_plasma_energy_of_free_electrons_eV": 2.68, "least_unscreened_plasma_energy_over_polarisations_eV": 2.05, "polarisation_of_plasmon_and_onset": "along c", "lowest_plasmon_eV": 16.26, "interband_onset_eV": null, "reflectance_percent": {"450 nm": 45, "550 nm": 48, "633 nm": 51, "650 nm": 51}, "permittivity_at_633_nm": {"ε1": 2.3, "ε2": 19}, "interband_ε2": {"0.5 eV": 67, "0.75 eV": 42, "1 eV": 35, "1.25 eV": 26, "1.5 eV": 23, "2 eV": 19, "3 eV": 12, "5 eV": 14}, "colour_CIELAB": {"L*": 75, "a*": 2, "b*": 4, "C*": 5}, "sunlight_absorbed_by_an_opaque_piece_percent": 47, "daylight_through_a_10_nm_film_percent": 27, "width_of_hyperbolic_range_eV": 0.0, "absorption_of_a_small_sphere_in_water_um2_per_um3": {"400 to 700 nm": 15, "700 to 1350 nm": 5.4}, "mean_interband_ε2_from_800_to_2500_nm": 36}, "structure": {"cell": {"a": 8.87, "c": 5.96}, "sites": [["Zr", "4d", "1/3", "2/3", 0], ["Zr", "6g", 0.2755, 0, 0.25], ["Ag", "2b", 0, 0, 0], ["Bi", "6g", 0.6195, 0, 0.25]], "relaxed_in": "r²SCAN", "starting_structure": "a guess, made by putting other elements into another crystal's structure, and relaxing or resizing it with learned potentials"}, "ground_state": {"method": "r²SCAN", "program": "dft", "energy_above_hull_meV_per_atom": 0, "magnetic_order": "none"}, "notes_on_the_results": {"notes": ["The free electrons' plasma energy is 2.68 eV (2.0 across c and 3.6 along c). The plasmon is given for light polarised along c, where the crystal conducts best. That polarisation's ε₁ first rises through zero at 1.86 eV, but with an ε₂ of 16 that is too damped to count as a plasmon. The lowest zero that is sharp, or has little loss, is the plasmon at 16.26 eV.", "Up to 8 eV, the mean ε₂ of the transitions between bands has a local peak of 15 at 4.8 eV. For light polarised along c, the ε₂ of the transitions between bands is already over 1 at 0.3 eV, the lowest energy that is looked at, so no onset is given. A clear window, in which it stays under 1 just above the plasmon, is looked for only where the plasmon lies under 5 eV.", "At 633 nm, depending on the polarisation, it reflects 53% across c and 48% along c, a contrast of 5 points.", "The absorption of a small sphere of it in water has no strong, clear peak between 0.5 and 5 eV, but rises to 37 μm² per μm³ by 5 eV. The sphere's plasmon needs ε₁ near −3.5 and a small ε₂.", "From 0.82 eV to 1.86 eV, ε₁ is negative for one polarisation and positive for another, and that is the widest of several such stretches. But to count as hyperbolic it has to be larger in size than ε₂ in both, and no such range is 0.05 eV wide. Within that stretch it comes nearest at 1.56 eV, where ε is 6.5 + 23i across c and −5.6 + 23i along c."]}, "run_times": {"this_property": ["r²SCAN single point with independent-particle optics (18 atoms, 200 k-points, 290 bands, k·p interpolation between the k-points): 4.8 min on 4 vCPUs (AMD EPYC)."]}}